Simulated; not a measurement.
{"formula": "Ba(IO3)2·H2O", "space_group": "C2/c", "property": "band gap", "method": {"name": "HSE06, without phonons or spin–orbit coupling, but for the values that name the coupling", "program": "dft"}, "notes": ["The change that spin–orbit coupling makes to the gap is from HSE06 made self-consistent with it.", "Coordinates of k are in the reciprocal axes of the conventional cell."], "structure": {"cell": {"a": 13.22, "b": 8.024, "c": 9.031, "beta": 131.3}, "sites": [["Ba", "4e", 0, 0.14, 0.25], ["H", "8f", 0.033, 0.2647, 0.8625], ["I", "8f", 0.1861, 0.4641, 0.6961], ["O", "4e", 0, 0.8045, 0.25], ["O", "8f", 0.0871, 0.3444, 0.0926], ["O", "8f", 0.1467, 0.0493, 0.6335], ["O", "8f", 0.1847, 0.4076, 0.5007]], "relaxed_in": "r²SCAN", "starting_structure": "a measured one from the Crystallography Open Database"}, "values": {"band_gap_eV": 5.21, "gap_type": "indirect", "valence_top_at": "Γ", "conduction_bottom_at": "zone-boundary point k = (0.5, 0.5, 0)", "least_direct_gap_eV": 5.27, "least_direct_gap_at": "zone-boundary point k = (0.5, 0.5, 0)", "band_gap_with_spin_orbit_eV": 5.17, "least_direct_gap_with_spin_orbit_eV": 5.22}, "ground_state": {"method": "r²SCAN", "program": "dft", "energy_above_hull_meV_per_atom": 0, "band_gap_eV": 4.25, "band_gap_with_spin_orbit_eV": 4.2, "magnetic_order": "none"}, "notes_on_the_results": {"on_the_method": {"known_error": "In our tests on crystals other than halides to which it gave 4 to 6 eV, HSE06 missed 14 measured band gaps by 0.4 eV on average, nearly always too narrow, and 28 edges of absorption by as much, either way."}}, "run_times": {"this_property": ["HSE06 single point with band energies, 2 runs (24 atoms, 16 k-points): 26 s (bands at 1 k-point) and 28 s (bands at 5 k-points) on 16 vCPUs (AMD EPYC).", "HSE06+SOC single point with band energies (24 atoms, 16 k-points, bands at 1 k-point): 1.9 min on 32 vCPUs (AMD EPYC).", "Together these used 75 vCPU-minutes."]}}